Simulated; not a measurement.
{"formula": "B2O3", "space_group": "P3_121", "property": "Pockels effect", "method": {"name": "r²SCAN perturbation theory for χ⁽²⁾, the Raman tensors, the Born charges and the vibrations at Γ, in a clamped cell at 0 K and at low optical frequency", "program": "The DFT code, with our own scripts for combining those by Veithen, Gonze and Ghosez's formula", "known_error": "In our tests on ten bulk crystals with gaps over 1.5 eV in r²SCAN, a main entry was typically 16% from the measured one and 0.6 to 1.3 times it, but three or four times off against films of AlN and GaN, and other entries were rougher."}, "notes": ["r is in Voigt's notation, with x along a and z along c. Symmetry gives the entries that aren't listed, and all change sign in the inverted crystal.", "Each largest value is over all polarisations of the light and directions of the field. The field's sense, which isn't given, is the one that makes r positive, and its parts' signs follow that.", "A field E changes the refractive index n by −n³rE/2.", "A direction in square brackets is a lattice vector's.", "The remaining notes are on the crystal's structure and ground state.", "The gap in r²SCAN is typically 20 to 30% too narrow, by our tests."], "values": {"largest_r_pm_per_V": 1.1, "largest_n3r_pm_per_V": 4.91, "largest_n3r_over_the_permittivity_along_the_field_pm_per_V": 0.99, "of_the_largest_r": {"light_polarised": "at θ = 76° from z and φ = −30° from x", "field": "along [110]", "electrons_part_pm_per_V": 0.78, "ions_part_pm_per_V": 0.32, "clamped_permittivity_along_the_field": 4.94, "vibrations_that_give_most": [{"frequency_cm-1": 697, "part_pm_per_V": 0.12, "kinetic_energy": "80% on O and 20% on B"}, {"frequency_cm-1": 642, "part_pm_per_V": 0.11, "kinetic_energy": "64% on B and 36% on O"}, {"frequency_cm-1": 1262, "part_pm_per_V": 0.09, "kinetic_energy": "55% on B and 45% on O"}]}, "r_pm_per_V": {"r11": 1.03, "r41": -0.28}, "electrons_parts_pm_per_V": {"r11": 0.83, "r41": 0.0}, "ions_parts_pm_per_V": {"r11": 0.2, "r41": -0.28}, "refractive_indices_for_light_polarised": {"across c": 1.646, "along c": 1.628}}, "measured": ["Measured: refractive index 1.653 (B2O3-I (trigonal), single crystal, at 589 nm, in the basal plane, immersion).", "Measured: refractive index 1.632 (B2O3-I (trigonal), single crystal, at 589 nm, along c, immersion)."], "structure": {"cell": {"a": 4.346, "c": 8.398}, "sites": [["B", "6c", 0.1682, 0.3977, 0.8914], ["O", "3a", 0.8398, 0, "1/3"], ["O", "6c", 0.1431, 0.5454, 0.462]], "relaxed_in": "r²SCAN", "starting_structure": "a measured one from the Crystallography Open Database"}, "ground_state": {"method": "r²SCAN", "program": "dft", "energy_above_hull_meV_per_atom": 0, "magnetic_order": "none"}, "notes_on_the_results": {"notes": ["The electrons' response keeps r²SCAN's own gap, which is about 7.4 eV on its k-mesh, though a mesh can miss the band edges. The cell is clamped, as above its acoustic resonances, so the part that a piezoelectric strain adds is left out.", "The product n³r is largest for about the same light and field as r.", "The ratio of n³r to the clamped permittivity along the field is largest for about the same light and field as r."]}, "run_times": {"this_property": ["r²SCAN DFPT Raman tensors and χ⁽²⁾ with their ground state (15 atoms, 32 k-points, 32-point k-mesh for the density and further k-points of its own for the field's response): 12 s on 16 vCPUs (AMD EPYC).", "r²SCAN DFPT Γ-point phonons, permittivity and Born charges with their ground state (15 atoms, 81 k-points, 81-point k-mesh for the density and further k-points of its own for the field's response): 16 s on 16 vCPUs (AMD EPYC).", "Together these used 7.5 vCPU-minutes."]}}